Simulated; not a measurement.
{"formula": "HgMnI2", "space_group": "R-3m", "property": "relaxed structure and formation energy", "method": {"name": "r²SCAN+U+rVV10 (U = 1.7 eV on Mn)", "program": "our DFT code", "known_error": "On oxides and halides with a U in our tests, it missed measured formation enthalpies by 0.03 eV per atom and volumes by 2% on average. Its competing phases and elements may have used any of our builds. Put on one zero, their energies agreed within 0.13 meV per atom in nine of ten, but about one magnetic run in fifty ended in another state."}, "notes": ["A learned potential took the relaxation's first steps, and DFT finished it. No distortion of lower symmetry was looked for, except any that an order of spins or orbitals brings, so the crystal may be unstable against one.", "The values with spin–orbit coupling rest on a further run, with no atom moved and the spins started along c. All the others leave it out. In our tests on six compounds, our DFT code and VASP differed by 0.01 eV per atom on average in the coupling's effect on the formation energy.", "The hull is built from a list of measured and predicted phases of these elements, in the same method. Most of those were relaxed by a learned potential and then loosely by DFT, which in a few left the potential's cell as it was.", "The energies of the metals with a U, and of O₂, F₂ and Cl₂, each have a shift that is fitted to measured formation enthalpies.", "The formation energy is relative to solid Hg, Mn's fitted energy and solid I₂.", "Our list of phases has no other structure of this formula, so none was compared.", "Its gap is called direct or indirect in the zone of the magnetic cell, which is twice as large as the crystal's primitive cell and folds its bands.", "In our tests on five chlorides and bromides, the gap in r²SCAN with a U was up to 1.5 eV too narrow.", "With spin–orbit coupling a gap in r²SCAN+U+rVV10 is usually too narrow, so it needn't be nearer the real one than the gap without.", "r²SCAN+U+rVV10 can choose the wrong magnetic order, or give one to a crystal that really has none."], "structure": {"cell": {"a": 4.092, "c": 28.787}, "sites": [["Hg", "3a", 0, 0, 0], ["Mn", "3b", 0, 0, 0.5], ["I", "6c", 0, 0, 0.2254]], "relaxed_in": "r²SCAN+U+rVV10 (U = 1.7 eV on Mn)", "before_relaxation": {"source": "a calculated one from the Alexandria database", "space_group": "R-3m", "cell": {"a": 4.126, "c": 31.509}, "sites": [["Hg", "3a", 0, 0, 0], ["Mn", "3b", 0, 0, 0.5], ["I", "6c", 0, 0, 0.2195]]}}, "values": {"formation_energy_eV_per_atom": -0.554, "energy_above_hull_meV_per_atom": 82, "band_gap_eV": 2.59, "gap_is_direct": false, "least_direct_gap_eV": 2.82, "density_g_per_cm3": 6.08, "volume_Å3_per_atom": 34.78, "magnetic_order": "antiferromagnetic", "kind_of_order_is_decided_in_this_method": true, "net_moment_μB_per_formula_unit": 0.0, "formation_energy_with_spin_orbit_eV_per_atom": -0.518, "band_gap_with_spin_orbit_eV": 2.41, "dimensions_of_bonding": 3, "is_polar": false, "nearest_neighbours_Å": {"Mn–I": 2.9, "Hg–I": 3.9}, "neighbours": {"Hg": "6 I at 3.90 Å", "Mn": "6 I at 2.90 Å [MnI₆ octahedron]", "I": "3 Mn at 2.90 Å and 3 Hg at 3.90 Å"}, "lowest_mixture_of_other_formulas": [{"formula": "MnI2", "space_group": "P-3m1", "share_of_atoms": 0.75, "formation_energy_eV_per_atom": -0.848, "structure_is_from": "the Materials Project"}, {"formula": "Hg", "share_of_atoms": 0.25}], "energy_above_that_mixture_meV_per_atom": 82}, "notes_on_the_results": {"notes": ["Through its 6 I, Hg shares edges with 6 Hg and 6 Mn, and corners with 6 Mn. Through its 6 I, Mn shares edges with 6 Hg and 6 Mn, and corners with 6 Hg.", "The crystal's strongest bonds, judged by their lengths, formed layers before its relaxation, and now form a three-dimensional network. A bond that joins them, Hg–I, has shortened from 4.31 to 3.90 Å.", "Occupations of the d shells' natural orbitals, out of 1 for each spin, with U = 1.7 eV on Mn: Mn, majority 1.00 × 5 and minority 0.11 × 2, 0.02 × 3."]}, "run_times": {"relaxation_and_ground_state": ["The learned potential PET-OMat, first guess at the structure, which DFT may not use (4 atoms): 6 s on 4 vCPUs (AMD EPYC).", "Our DFT code, r²SCAN+U+rVV10 single point, 13 runs (spin-polarised): from 3 s (4 atoms, 49 k-points, light settings) to 8 s (8 atoms, 64 k-points, light settings) on 4 vCPUs, summing to 71 s.", "Our DFT code, r²SCAN+U+rVV10 single point, 2 runs (16 atoms, spin-polarised, light settings): 5 s (32 k-points) and 5 s (64 k-points) on 16 vCPUs (AMD EPYC).", "Our DFT code, r²SCAN+U+rVV10 relaxation, 2 runs (4 atoms, 100 k-points, spin-polarised): 6 s (2 steps) and 11 s (7 steps) on 4 vCPUs.", "Our DFT code, r²SCAN+U+rVV10 relaxation, 2 runs (spin-polarised): 8 s (4 atoms, 338 k-points, 2 steps) and 12 s (8 atoms, 169 k-points, 4 steps) on 16 vCPUs (Intel Xeon).", "Our DFT code, r²SCAN+U+rVV10 single point with band energies, 3 runs (8 atoms, 169 k-points, spin-polarised): from 9 s (bands at 15 k-points) to 14 s (bands at 30 k-points) on 16 vCPUs, summing to 34 s.", "Our DFT code, r²SCAN+U+rVV10 single point with band energies (8 atoms, 25 k-points, bands at 10 k-points, spin-polarised): 8 s on 4 vCPUs (AMD EPYC).", "Our DFT code, r²SCAN+U+rVV10+SOC single point with band energies, 2 runs (8 atoms, 25 k-points): 9 s (with a search for the band edges over many further k-points) and 18 s (bands at 10 k-points) on 16 vCPUs.", "Together these used 31 vCPU-minutes."]}}